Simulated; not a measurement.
{"formula": "CuZn2AlTe4", "space_group": "I-42m", "property": "infrared spectrum", "method": {"name": "r²SCAN+rVV10, from the harmonic vibrations at Γ and the Born charges, with the response to a field in r²SCAN", "program": "dft", "known_error": "In our tests of r²SCAN on 200 measured infrared and Raman lines of 41 crystals, half of the frequencies were within 1.6% and nine in ten within 7%, soft ones worst, but no intensity was compared with a measurement."}, "notes": ["By symmetry, the optical modes are 2A1 + 2B1, seen in Raman spectra alone; 4B2 + 6E, seen in both Raman and infrared spectra; and A2, seen in neither.", "The lines are at their harmonic, transverse frequencies. Stability away from Γ wasn't calculated. Only some are described one by one, mostly the strongest. Intensities are areas, averaged over directions and for a mole of the formula as it's written. A relative one has the largest as 100. Brackets give the direction of the field that is absorbed. Only the main shares of the kinetic energy are given. A line with no motion named may still stretch bonds.", "The values leave out spin–orbit coupling.", "The remaining notes are on the crystal's structure and ground state.", "r²SCAN+rVV10 puts Cu's and Ag's filled d levels too high, so such a compound's gap is typically 0.6 to 1.1 eV too narrow, and can close.", "With spin–orbit coupling a gap in r²SCAN+rVV10 is usually too narrow, so it needn't be nearer the real one than the gap without."], "structure": {"cell": {"a": 6.048, "c": 12.057}, "sites": [["Cu", "2a", 0, 0, 0], ["Zn", "4d", 0, 0.5, 0.25], ["Al", "2b", 0, 0, 0.5], ["Te", "8i", 0.2457, 0.2457, 0.1226]], "relaxed_in": "r²SCAN+rVV10", "starting_structure": "a calculated one from the Alexandria database"}, "values": {"infrared_active_lines": 10, "strongest_line_cm-1": 308, "its_intensity_km_per_mol": 511, "total_intensity_km_per_mol": 1308, "highest_polar_longitudinal_frequency_cm-1": 320, "lines": [{"frequency_cm-1": 58, "symmetry": "E (⊥ c)", "relative_intensity": 0, "raman_active": true, "kinetic_energy": "Te 56%, Zn 22%, Cu 20%"}, {"frequency_cm-1": 153, "symmetry": "E (⊥ c)", "relative_intensity": 7, "raman_active": true, "kinetic_energy": "Cu 57%, Zn 26%, Te 16%", "motion": "stretches Cu–Te"}, {"frequency_cm-1": 178, "symmetry": "E (⊥ c)", "relative_intensity": 19, "raman_active": true, "kinetic_energy": "Zn 52%, Te 40%"}, {"frequency_cm-1": 180, "symmetry": "E (⊥ c)", "relative_intensity": 41, "raman_active": true, "kinetic_energy": "Zn 56%, Te 41%"}, {"frequency_cm-1": 183, "symmetry": "B2 (∥ c)", "relative_intensity": 44, "raman_active": true, "kinetic_energy": "Zn 72%, Te 25%"}, {"frequency_cm-1": 307, "symmetry": "B2 (∥ c)", "relative_intensity": 44, "raman_active": true, "kinetic_energy": "Al 88%", "motion": "stretches Al–Te"}, {"frequency_cm-1": 308, "symmetry": "E (⊥ c)", "relative_intensity": 100, "raman_active": true, "kinetic_energy": "Al 88%", "motion": "stretches Al–Te"}], "all_absorbing_lines_cm-1": [58, 80, 83, 153, 166, 178, 180, 183, 307, 308], "their_relative_intensities": [1, 0, 0, 7, 0, 19, 41, 44, 44, 100]}, "ground_state": {"method": "r²SCAN+rVV10", "program": "dft", "energy_above_hull_meV_per_atom": 0, "magnetic_order": "none"}, "notes_on_the_results": {"notes": ["The Born charges, as means over directions and each element's atoms, are 0.74 for Cu, 2.01 for Zn, 2.38 for Al and −1.79 for Te."]}, "run_times": {"this_property": ["r²SCAN+rVV10 finite-difference Γ-point phonons with their ground state (8 atoms, 75 k-points): 3.2 min on 16 vCPUs (AMD EPYC).", "r²SCAN DFPT permittivity and Born charges with their ground state (8 atoms, 75 k-points, 672-point k-mesh for the field's response in a reduced basis): 8.6 min on 16 vCPUs (AMD EPYC).", "Together these used 3.2 vCPU-hours."]}}